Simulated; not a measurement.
{"formula": "Na2LiLaCl6", "space_group": "R3", "property": "electric field gradients and quadrupole couplings", "method": {"name": "r²SCAN+rVV10", "program": "dft", "known_error": "In our tests on 74 crystals, 83 quadrupole couplings of various elements lay typically 10% from the measured ones, and within 25% four times in five, though small ones can be far off."}, "notes": ["The gradients are for atoms at rest. Vzz is the tensor's principal value of largest size. A coupling is the size of eQVzz/h, for the isotope's tabulated quadrupole moment Q (Stone, IAEA, INDC(NDS)-0833, 2021). A site's number counts its element's sites in the structure's order.", "The remaining notes are on the crystal's structure and ground state.", "The gap of a halide in r²SCAN+rVV10 is typically 25 to 35% too narrow, by our tests."], "caution": "Some of these results are doubtful; see the notes after them.", "values": {"sites": {"Na1": {"Vzz_1e21_V_per_m2": 0.099, "asymmetry": 0.0, "isotope": "23Na", "quadrupole_coupling_size_MHz": 0.25, "highest_NQR_line_MHz": 0.125}, "Na2": {"Vzz_1e21_V_per_m2": 0.38, "asymmetry": 0.0, "isotope": "23Na", "quadrupole_coupling_size_MHz": 0.961, "highest_NQR_line_MHz": 0.48}, "Li": {"Vzz_1e21_V_per_m2": 0.009, "asymmetry": 0.0, "isotope": "7Li", "quadrupole_coupling_size_MHz": 0.0086, "highest_NQR_line_MHz": 0.0043}, "La": {"Vzz_1e21_V_per_m2": 2.09, "asymmetry": 0.0, "isotope": "139La", "quadrupole_coupling_size_MHz": 10.4, "highest_NQR_line_MHz": 2.23}, "Cl1": {"Vzz_1e21_V_per_m2": 2.89, "asymmetry": 0.85, "Vzz_axis": "at 23° to its shortest bond (to Li)", "isotope": "35Cl", "quadrupole_coupling_size_MHz": 5.7, "highest_NQR_line_MHz": 3.17}, "Cl2": {"Vzz_1e21_V_per_m2": 2.11, "asymmetry": 0.89, "Vzz_axis": "at 39° to its shortest bond (to Li)", "isotope": "35Cl", "quadrupole_coupling_size_MHz": 4.17, "highest_NQR_line_MHz": 2.35}}}, "structure": {"cell": {"a": 6.888, "c": 18.47}, "sites": [["Na", "3a", 0, 0, 0], ["Na", "3a", 0, 0, 0.5012], ["Li", "3a", 0, 0, 0.2039], ["La", "3a", 0, 0, 0.7015], ["Cl", "9b", 0.0318, 0.3417, 0.27], ["Cl", "9b", 0.0407, 0.672, 0.7743]], "relaxed_in": "r²SCAN+rVV10", "starting_structure": "a calculated one from the Alexandria database"}, "ground_state": {"method": "r²SCAN+rVV10", "program": "dft", "energy_above_hull_meV_per_atom": 74, "magnetic_order": "none"}, "notes_on_the_results": {"notes": ["By Löwdin's projections, Cl1's p orbital along the axis of Vzz holds 1.83 electrons, and the two across it 1.90 each on average; Cl2's p orbital along the axis of Vzz holds 1.82 electrons, and the two across it 1.89 each on average. These counts move charge from anions to cations, so they compare only between sites with like neighbours, and to about 0.03 electron. In our tests an imbalance of under 0.2 electron followed the gradient poorly.", "Where the asymmetry is near 1, Vzz's sign and axis say little."]}, "run_times": {"this_property": ["r²SCAN+rVV10 single point with electric field gradients (10 atoms, 196 k-points): 25 s on 4 vCPUs (Intel Xeon).", "r²SCAN+rVV10 single point (10 atoms, 196 k-points): 35 s on 4 vCPUs (Intel Xeon).", "Together these used 4.0 vCPU-minutes."]}}